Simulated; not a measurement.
{"formula": "SrAu3Al4", "space_group": "P4/mmm", "property": "electric field gradients and quadrupole couplings", "method": {"name": "r²SCAN", "program": "dft", "known_error": "These runs use's own PAW data, which differ from the ground state's."}, "notes": ["The gradients are for atoms at rest. Vzz is the tensor's principal value of largest size. A coupling is the size of eQVzz/h, for the isotope's tabulated quadrupole moment Q (Stone, IAEA, INDC(NDS)-0833, 2021). A site's number counts its element's sites in the structure's order.", "Spin–orbit coupling is left out, which can move the gradients at and beside Au. In our tests it moved some heavy elements' by next to nothing, and Bi's in Bi₂Se₃ by over half."], "caution": "Some of these results are doubtful; see the notes after them.", "structure": {"cell": {"a": 4.295, "c": 8.737}, "sites": [["Sr", "1a", 0, 0, 0], ["Au", "1b", 0, 0, 0.5], ["Au", "2h", 0.5, 0.5, 0.1647], ["Al", "4i", 0, 0.5, 0.3312]], "relaxed_in": "r²SCAN", "starting_structure": "a calculated one from the Alexandria database"}, "values": {"sites": {"Sr": {"Vzz_1e21_V_per_m2": 4.83, "asymmetry": 0.0, "isotope": "87Sr", "quadrupole_coupling_size_MHz": 35.6, "highest_NQR_line_MHz": 5.94}, "Au1": {"Vzz_1e21_V_per_m2": 16.7, "asymmetry": 0.0, "Vzz_axis": "along c", "isotope": "197Au", "quadrupole_coupling_size_MHz": 221, "highest_NQR_line_MHz": 111}, "Au2": {"Vzz_1e21_V_per_m2": -12.9, "asymmetry": 0.0, "Vzz_axis": "along c (towards a neighbouring Au)", "isotope": "197Au", "quadrupole_coupling_size_MHz": 171, "highest_NQR_line_MHz": 85.4}, "Al": {"Vzz_1e21_V_per_m2": 0.9, "asymmetry": 0.23, "isotope": "27Al", "quadrupole_coupling_size_MHz": 3.18, "highest_NQR_line_MHz": 0.946}}}, "ground_state": {"method": "r²SCAN", "program": "dft", "energy_above_hull_meV_per_atom": 0, "magnetic_order": "none"}, "notes_on_the_results": {"notes": ["By Löwdin's projections in the DFT code, Au1's d orbitals hold 9.50 electrons, and dxy + dx²−y² − (dxz + dyz)/2 − dz² is −0.02, with z along the axis of Vzz; Au2's d orbitals hold 9.58 electrons, and dxy + dx²−y² − (dxz + dyz)/2 − dz² is −0.02, with z along the axis of Vzz. These counts move charge from anions to cations, so they compare only between sites with like neighbours, and to about 0.03 electron. A positive imbalance makes Vzz more positive, but uneven p orbitals, which aren't counted, often outweigh it.", "The gradient at Au1 and Au2 is less sure than the known error says. Those of linear gold(I) were 11 to 38% too small, and those of square-planar gold(III) up to 1.9 mm/s off, most of all where the measured one is near zero.", "At Sr and Al, a coarser mesh of k-points may change the gradient by up to a quarter, or by 0.04 × 10²¹ V/m² where it is small."]}, "run_times": {"this_property": ["r²SCAN single point with electric field gradients (8 atoms, 2,400 k-points): 91 s on 4 vCPUs (Intel Xeon).", "r²SCAN single point with electric field gradients on a coarser k-mesh as a check (8 atoms, 1,152 k-points): 45 s on 4 vCPUs (Intel Xeon).", "r²SCAN single point (8 atoms, 512 k-points): 12 s on 4 vCPUs (AMD EPYC).", "Together these used 9.9 vCPU-minutes."]}}